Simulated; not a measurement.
{"formula": "Sc2Rh5InSi2", "space_group": "P4/mbm", "property": "electric field gradients and quadrupole couplings", "method": {"name": "r²SCAN", "program": "dft", "known_error": "In our tests on 74 crystals, 83 quadrupole couplings of various elements lay typically 10% from the measured ones, and within 25% four times in five, though small ones can be far off."}, "notes": ["The gradients are for atoms at rest. Vzz is the tensor's principal value of largest size. A coupling is the size of eQVzz/h, for the isotope's tabulated quadrupole moment Q (Stone, IAEA, INDC(NDS)-0833, 2021). A site's number counts its element's sites in the structure's order.", "Spin–orbit coupling is left out, which can move the gradients at and beside In. In our tests it moved some heavy elements' by next to nothing, and Bi's in Bi₂Se₃ by over half."], "caution": "Some of these results are doubtful; see the notes after them.", "values": {"sites": {"Sc": {"Vzz_1e21_V_per_m2": -1.76, "asymmetry": 0.73, "isotope": "45Sc", "quadrupole_coupling_size_MHz": 9.38, "highest_NQR_line_MHz": 1.9}, "Rh1": {"Vzz_1e21_V_per_m2": 4.23, "asymmetry": 0.37}, "Rh2": {"Vzz_1e21_V_per_m2": 3.91, "asymmetry": 0.19}, "In": {"Vzz_1e21_V_per_m2": 2.19, "asymmetry": 0.0, "Vzz_axis": "along c", "isotope": "115In", "quadrupole_coupling_size_MHz": 40.9, "highest_NQR_line_MHz": 6.81}, "Si": {"Vzz_1e21_V_per_m2": -2.11, "asymmetry": 0.39}}}, "structure": {"cell": {"a": 9.497, "c": 3.454}, "sites": [["Sc", "4g", 0.1738, 0.6738, 0], ["Rh", "2c", 0, 0.5, 0.5], ["Rh", "8j", 0.0718, 0.2148, 0.5], ["In", "2a", 0, 0, 0], ["Si", "4g", 0.3755, 0.8755, 0]], "relaxed_in": "r²SCAN", "starting_structure": "a calculated one from the Alexandria database"}, "ground_state": {"method": "r²SCAN", "program": "dft", "energy_above_hull_meV_per_atom": 4, "magnetic_order": "none"}, "notes_on_the_results": {"notes": ["By Löwdin's projections, In's p orbital along the axis of Vzz holds 0.73 electrons, and the two across it 0.83 each on average. These counts move charge from anions to cations, so they compare only between sites with like neighbours, and to about 0.03 electron. In our tests an imbalance of under 0.2 electron followed the gradient poorly.", "At Sc, Rh1, Rh2 and Si, a coarser mesh of k-points may change the gradient by up to a quarter, or by 0.04 × 10²¹ V/m² where it is small."]}, "run_times": {"this_property": ["r²SCAN single point with electric field gradients, 2 runs (20 atoms): 13 s (288 k-points) and 15 s (576 k-points) on 16 vCPUs (AMD EPYC).", "r²SCAN single point (20 atoms, 288 k-points): 12 s on 16 vCPUs (AMD EPYC).", "Together these used 11 vCPU-minutes."]}}